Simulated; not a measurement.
{"formula": "Ag2ScAsSe4", "space_group": "Imma", "property": "band gap", "method": {"name": "HSE06, without phonons or spin–orbit coupling, but for the values that name the coupling", "program": "dft", "known_error": "In our tests on 80 compounds of Cu or Ag, HSE06 missed the measured gap by 0.35 eV on average, and was usually too narrow."}, "notes": ["HSE06's band edges were sought on its k-mesh, at points where the ground state's bands lie at or near their edges, and where its own levels pointed to a narrower gap. So a place that symmetry doesn't fix is usually taken from those bands, and is only rough.", "Coordinates of k are in the reciprocal axes of the conventional cell."], "structure": {"cell": {"a": 7.867, "b": 7.882, "c": 11.195}, "sites": [["Ag", "4a", 0, 0, 0], ["Ag", "4c", 0.25, 0.25, 0.25], ["Sc", "4b", 0, 0, 0.5], ["As", "4d", 0.25, 0.25, 0.75], ["Se", "8h", 0, 0.0091, 0.7443], ["Se", "8i", 0.2388, 0.25, 0.5076]], "relaxed_in": "r²SCAN", "starting_structure": "a calculated one from the Alexandria database"}, "values": {"band_gap_eV": 0.35, "gap_type": "indirect", "valence_top_at": "zone-boundary point k = (0, 0, 1)", "conduction_bottom_at": "zone-boundary point k = (0, 0.5, 0.5)", "least_direct_gap_eV": 1.18, "least_direct_gap_at": "near k = (0.45, 0, 0.47)", "band_gap_with_spin_orbit_eV": 0.34}, "ground_state": {"method": "r²SCAN", "program": "dft", "energy_above_hull_meV_per_atom": 62, "band_gap_eV": 0.09, "magnetic_order": "none"}, "notes_on_the_results": {"notes": ["The gap with spin–orbit coupling is HSE06's, less the 0.01 eV that the coupling takes from the gap in r²SCAN on this structure."]}, "run_times": {"this_property": ["HSE06 single point with band energies (16 atoms, 48 k-points, bands at 5 k-points): 51 s on 16 vCPUs (AMD EPYC).", "HSE06 single point (16 atoms, 48 k-points): 27 s on 16 vCPUs (AMD EPYC).", "r²SCAN+SOC single point with band energies (16 atoms, 48 k-points, with a search for the band edges over many further k-points): 31 s on 16 vCPUs (AMD EPYC).", "Together these used 29 vCPU-minutes.", "Of these, the runs added for a study of the band edges with spin–orbit coupling (methods run: r²SCAN+SOC) used 8.3 vCPU-minutes.", "A calculation may also rest on runs that weren't added for it."]}}